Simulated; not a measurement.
{"material": "amorphous SiO₂/largely crystalline HfO₂ with an oxide layer of 50% Al and 50% Ta", "family": "dipole layers between amorphous silica and largely crystalline hafnia", "design": {"dopant": "Ta", "codopant": "Al", "share": 50}, "added_cations_1e14_per_cm2": {"Al": 3.63, "Ta": 3.63}, "method": "Learned potentials made this structure. NEP89 quenched the two films, and PET-MAD relaxed them, and then, with every mass set to 25 u, melted the middle of the stack at 5000 K, held it at 3200 K for 4.5 ps, cooled it to 1400 K in 9 ps and then to 100 K, and relaxed it. r²SCAN at 500 eV (PAW, Γ point, dipole correction) then relaxed it for up to 12 steps, towards 0.12 eV/Å. Atoms tagged 0 stayed where the potentials put them, and those tagged 2 moved as one body. The undoped stacks' and crystalline oxides' values were calculated beforehand in the DFT code, with the same PAW files. A threshold shift is the vacuum step of a blank, which is the same stack with a layer of HfO₂, less this stack's.", "check_against_measurements": "This method missed its check: for six elements, differences between mean shifts were 0.32 V off, where 0.25 was allowed and predicting no change gives 0.44. That supports a large change's direction, and not its size. The other quantities are unchecked. Measured with Al alone, in other stacks: +40 mV for each 10¹⁴/cm² (Suarez-Segovia et al., IEEE Electron Device Letters), and +0.12 V for 0.56 nm of its oxide (Zheng et al., IEEE Transactions on Electron Devices, 2022).", "limits": "There is no silicon channel, gate metal or fixed charge, and the layer was put at the interface by hand. The potentials have no explicit long-range electrostatics. PET-MAD's energies favour large dipoles more than r²SCAN's do, so it probably exaggerates differences between layers. The slab's free faces can set its gap. The melt's height is fixed by an assumed volume for each oxide, which the added thickness mostly repeats.", "note": "This is one small glass. Its step scatters from glass to glass by 0.6 to 1.2 V, depending on the layer, so only the mean of many is a prediction. A state's shares are as the DFT code divides it among the atoms, and another division would give other shares.", "zero_of_the_shifts": "The blank only adds HfO₂ to HfO₂, which should shift nothing, yet its vacuum step lies 0.26 ± 0.05 V from that of the stack with no layer, for an unknown cause. So the zero of these shifts is unsure by about that much, and those from the blank were mostly more negative than the measured ones.", "threshold_shift_of_all_cells_V": {"mean": 0.101, "standard_error": 0.066, "cells": 125, "mean_from_the_stack_with_no_layer": 0.368}, "r2SCAN": {"vacuum_step_hafnia_less_silica_eV": -1.215, "slab_gap_eV": 3.826, "highest_filled_state_shares": {"Si": 0.0, "O": 0.95, "Hf": 0.05, "Ta": 0.0, "Al": 0.0}, "lowest_empty_state_shares": {"Si": 0.0, "O": 0.37, "Hf": 0.07, "Ta": 0.54, "Al": 0.02}, "threshold_shift_V": -0.698, "largest_force_left_eV_per_angstrom": 0.377, "dopants": {"Al": {"effective_coordination_number": 4.39, "oxygen_bond_angstrom": 1.82, "share_of_its_oxygens_on_Si": 0.28, "share_of_its_oxygens_on_Hf": 0.67}, "Ta": {"effective_coordination_number": 4.63, "oxygen_bond_angstrom": 1.905, "share_of_its_oxygens_on_Si": 0.5, "share_of_its_oxygens_on_Hf": 0.33}}, "Si_O_Si_bridges": 39, "oxygens_on_one_Si": 18, "O_O_bonds": 0}, "structure_from_the_learned_potentials": {"cell_angstrom": [10.5, 10.5, 29.0], "elements": "Si Si O O O O Si Si O Si Si Si O O Si O O O O O Si Si Si O Si Si O O Si Si O Si O O O O O Si Si O O O O O O O O O O O Si O Si O O O Si O O O Si O O O O O O O O Si Si O O O O O O O O Hf Hf O Hf Hf O O Hf O O Hf Hf O O O Hf O O O O O O O Hf O O Hf Hf Hf Hf O O Hf Hf O O O Hf Hf O O O O O O Hf O O Hf Hf O O O O Hf O O Hf O O O Hf O Hf O O Ta O O O O Al Al Ta O Al O O O Al O O O Ta Ta O O O O", "tags": "010100010111011111010101011000001110111100011011101101011010000110011010122222112222222112211212121211111112222112212221112122121212211111221111111111111111111111111111", "positions_angstrom": [[0.085, 1.847, 6.228], [0.972, 8.041, 9.196], [5.733, 1.923, 8.89], [1.036, 9.761, 13.055], [9.48, 2.924, 5.596], [9.494, 8.159, 6.168], [8.336, 3.964, 6.223], [0.335, 0.726, 13.139], [6.788, 7.422, 5.938], [3.12, 3.297, 11.316], [6.845, 1.265, 9.853], [1.991, 2.608, 14.843], [6.843, 3.628, 5.649], [7.34, 6.774, 12.598], [5.184, 9.291, 10.652], [4.189, 2.511, 12.301], [5.405, 5.802, 10.94], [6.359, 10.208, 10.054], [8.656, 5.58, 6.119], [3.077, 7.297, 11.512], [0.212, 9.227, 6.519], [10.492, 2.803, 11.492], [4.4, 2.756, 8.495], [7.842, 3.577, 17.957], [8.275, 7.118, 6.6], [8.78, 6.967, 9.662], [1.205, 8.822, 10.586], [4.267, 8.167, 5.156], [3.259, 9.254, 5.907], [3.869, 7.798, 8.275], [1.657, 8.867, 5.795], [5.261, 3.991, 5.91], [4.655, 6.408, 13.305], [7.99, 5.683, 10.299], [10.308, 1.175, 11.663], [4.216, 2.88, 5.285], [5.626, 8.631, 12.082], [4.069, 6.048, 11.846], [6.926, 5.607, 11.544], [3.68, 3.28, 9.806], [1.594, 2.156, 5.679], [10.28, 0.24, 6.032], [2.362, 7.375, 8.703], [4.822, 8.161, 9.542], [9.761, 7.195, 13.234], [8.092, 7.309, 8.22], [8.303, 1.485, 9.177], [3.748, 10.041, 11.086], [6.917, 4.232, 12.383], [3.715, 9.208, 7.477], [5.008, 7.986, 13.451], [8.719, 8.096, 10.84], [5.203, 6.975, 5.835], [0.363, 6.142, 20.235], [8.313, 3.641, 7.804], [2.804, 9.709, 16.378], [8.503, 7.924, 12.456], [0.012, 2.103, 7.829], [10.377, 6.837, 9.333], [4.516, 6.73, 7.275], [3.172, 1.799, 5.956], [5.078, 5.465, 5.21], [3.427, 1.845, 7.567], [9.965, 3.47, 12.863], [9.837, 3.366, 10.098], [3.462, 0.288, 5.399], [4.916, 3.97, 7.522], [10.182, 5.063, 15.043], [6.737, 1.922, 11.316], [9.313, 2.744, 8.697], [9.99, 6.67, 14.746], [0.502, 9.185, 8.137], [7.981, 9.976, 15.815], [4.303, 4.294, 22.031], [1.826, 2.538, 23.789], [4.635, 6.043, 23.843], [9.885, 2.536, 23.843], [1.826, 6.041, 23.789], [9.632, 1.006, 14.179], [4.194, 5.89, 18.352], [3.192, 9.54, 22.316], [7.075, 9.542, 23.787], [5.78, 7.789, 23.417], [0.529, 4.286, 23.418], [4.303, 0.791, 22.032], [1.775, 7.791, 21.83], [0.528, 7.787, 23.417], [2.513, 9.569, 20.188], [5.646, 2.497, 19.643], [0.531, 0.786, 23.418], [8.443, 9.539, 22.316], [8.221, 3.04, 15.479], [2.964, 5.967, 20.133], [9.555, 0.788, 22.031], [1.709, 5.407, 15.971], [7.025, 7.787, 21.83], [6.674, 1.2, 13.869], [1.826, 9.539, 23.789], [3.327, 1.203, 18.305], [7.077, 6.042, 23.79], [5.746, 8.014, 14.892], [0.074, 8.329, 18.845], [6.853, 4.267, 19.587], [3.573, 6.167, 16.302], [3.063, 4.095, 18.268], [1.834, 7.708, 19.651], [9.455, 2.379, 18.621], [3.192, 6.043, 22.316], [5.778, 0.789, 23.418], [4.634, 9.54, 23.842], [7.073, 2.539, 23.787], [4.052, 8.148, 16.397], [9.762, 6.399, 18.604], [9.886, 6.037, 23.84], [1.775, 4.29, 21.833], [8.199, 8.164, 18.178], [8.442, 2.537, 22.317], [8.443, 6.038, 22.315], [4.632, 2.543, 23.844], [8.173, 0.664, 18.333], [2.962, 2.581, 20.276], [8.171, 5.992, 19.885], [9.553, 4.285, 22.032], [1.306, 6.071, 17.933], [3.192, 2.542, 22.316], [7.025, 0.789, 21.831], [8.218, 2.564, 20.214], [5.778, 4.291, 23.419], [7.262, 8.308, 16.285], [7.023, 4.291, 21.833], [10.173, 4.337, 18.442], [1.775, 0.792, 21.831], [9.554, 7.788, 22.028], [6.689, 7.805, 19.596], [5.768, 7.358, 17.612], [0.519, 2.577, 19.915], [6.795, 0.695, 19.766], [0.104, 0.467, 18.673], [4.304, 7.792, 22.029], [9.885, 9.537, 23.842], [1.76, 0.891, 19.745], [5.61, 4.449, 17.738], [1.424, 4.435, 19.66], [5.74, 9.549, 19.641], [3.376, 7.816, 18.314], [6.56, 3.31, 16.336], [8.779, 7.096, 15.761], [8.165, 9.307, 13.142], [5.692, 3.601, 14.709], [5.634, 1.817, 16.937], [8.079, 0.17, 14.229], [4.062, 2.754, 18.903], [2.447, 9.015, 12.014], [0.999, 7.1, 15.236], [9.759, 3.314, 14.641], [5.639, 5.992, 19.832], [5.341, 9.748, 16.678], [8.283, 9.557, 20.26], [9.301, 9.669, 18.766], [0.643, 2.788, 15.769], [3.58, 8.767, 13.7], [2.46, 4.128, 14.632], [4.02, 0.602, 16.635], [5.99, 2.652, 12.926], [1.595, 2.892, 11.234], [3.103, 4.804, 11.844], [1.582, 1.679, 13.589], [3.299, 1.817, 15.428]]}, "structure_after_r2SCAN": {"cell_angstrom": [10.5, 10.5, 29.0], "elements": "Si Si O O O O Si Si O Si Si Si O O Si O O O O O Si Si Si O Si Si O O Si Si O Si O O O O O Si Si O O O O O O O O O O O Si O Si O O O Si O O O Si O O O O O O O O Si Si O O O O O O O O Hf Hf O Hf Hf O O Hf O O Hf Hf O O O Hf O O O O O O O Hf O O Hf Hf Hf Hf O O Hf Hf O O O Hf Hf O O O O O O Hf O O Hf Hf O O O O Hf O O Hf O O O Hf O Hf O O Ta O O O O Al Al Ta O Al O O O Al O O O Ta Ta O O O O", "tags": "010100010111011111010101011000001110111100011011101101011010000110011010122222112222222112211212121211111112222112212221112122121212211111221111111111111111111111111111", "positions_angstrom": [[0.085, 1.847, 6.228], [0.991, 8.067, 9.201], [5.733, 1.923, 8.89], [1.172, 9.852, 13.083], [9.48, 2.924, 5.596], [9.494, 8.159, 6.168], [8.336, 3.964, 6.223], [0.463, 0.817, 13.146], [6.788, 7.422, 5.938], [3.155, 3.377, 11.284], [6.856, 1.285, 9.835], [2.13, 2.84, 14.712], [6.843, 3.628, 5.649], [7.374, 6.837, 12.568], [5.209, 9.328, 10.581], [4.238, 2.653, 12.292], [5.463, 5.823, 10.892], [6.398, 10.223, 9.999], [8.656, 5.58, 6.119], [3.172, 7.383, 11.482], [0.212, 9.227, 6.519], [10.549, 2.853, 11.46], [4.4, 2.756, 8.495], [7.828, 4.274, 17.678], [8.275, 7.118, 6.6], [8.801, 7.032, 9.654], [1.24, 8.869, 10.586], [4.267, 8.167, 5.156], [3.259, 9.254, 5.907], [3.869, 7.798, 8.275], [1.657, 8.867, 5.795], [5.261, 3.991, 5.91], [4.73, 6.425, 13.231], [8.06, 5.733, 10.289], [10.405, 1.228, 11.667], [4.216, 2.88, 5.285], [5.683, 8.67, 11.988], [4.119, 6.094, 11.78], [6.986, 5.664, 11.505], [3.713, 3.34, 9.785], [1.594, 2.156, 5.679], [10.28, 0.24, 6.032], [2.362, 7.375, 8.703], [4.847, 8.171, 9.51], [9.797, 7.351, 13.168], [8.092, 7.309, 8.22], [8.318, 1.494, 9.186], [3.791, 10.095, 11.042], [7.053, 4.274, 12.303], [3.715, 9.208, 7.477], [5.119, 7.991, 13.346], [8.695, 8.195, 10.799], [5.203, 6.975, 5.835], [0.389, 6.683, 19.933], [8.313, 3.641, 7.804], [2.798, 10.189, 16.133], [8.507, 8.025, 12.418], [0.012, 2.103, 7.829], [10.395, 6.878, 9.366], [4.516, 6.73, 7.275], [3.172, 1.799, 5.956], [5.078, 5.465, 5.21], [3.427, 1.845, 7.567], [10.05, 3.555, 12.822], [9.85, 3.385, 10.082], [3.462, 0.288, 5.399], [4.916, 3.97, 7.522], [10.281, 5.27, 14.951], [6.731, 1.941, 11.298], [9.313, 2.744, 8.697], [10.164, 6.872, 14.669], [0.502, 9.185, 8.137], [8.046, 10.199, 15.782], [4.341, 4.848, 21.699], [1.864, 3.092, 23.457], [4.673, 6.597, 23.511], [9.923, 3.09, 23.511], [1.865, 6.595, 23.457], [9.753, 1.032, 14.16], [4.245, 6.408, 18.088], [3.23, 10.094, 21.984], [7.113, 10.096, 23.455], [5.818, 8.343, 23.085], [0.567, 4.84, 23.086], [4.341, 1.345, 21.7], [1.813, 8.345, 21.498], [0.566, 8.341, 23.085], [2.539, 10.117, 19.829], [5.666, 2.977, 19.509], [0.569, 1.341, 23.086], [8.481, 10.093, 21.984], [8.408, 3.166, 15.473], [3.007, 6.49, 19.805], [9.593, 1.342, 21.699], [1.874, 5.612, 15.935], [7.064, 8.341, 21.498], [6.768, 1.362, 13.862], [1.864, 10.093, 23.457], [3.413, 1.754, 18.037], [7.115, 6.596, 23.458], [5.894, 8.097, 14.728], [0.087, 8.888, 18.516], [6.831, 4.765, 19.384], [3.667, 6.529, 16.051], [2.9, 4.618, 17.83], [1.845, 8.243, 19.293], [9.532, 2.927, 18.294], [3.23, 6.597, 21.984], [5.816, 1.344, 23.086], [4.672, 10.094, 23.51], [7.111, 3.093, 23.456], [3.972, 8.551, 15.975], [9.768, 6.934, 18.277], [9.924, 6.591, 23.508], [1.813, 4.844, 21.501], [8.225, 8.604, 17.972], [8.48, 3.091, 21.985], [8.481, 6.592, 21.983], [4.67, 3.097, 23.512], [8.25, 1.244, 18.02], [3.008, 3.229, 19.916], [8.21, 6.499, 19.63], [9.591, 4.84, 21.7], [1.333, 6.7, 17.685], [3.231, 3.096, 21.984], [7.063, 1.343, 21.499], [8.276, 3.137, 19.873], [5.816, 4.845, 23.087], [7.359, 8.49, 16.092], [7.061, 4.845, 21.501], [10.264, 4.866, 18.032], [1.813, 1.346, 21.499], [9.592, 8.343, 21.696], [6.723, 8.308, 19.345], [5.851, 7.703, 17.381], [0.537, 3.122, 19.615], [6.813, 1.234, 19.413], [0.167, 1.019, 18.368], [4.342, 8.346, 21.697], [9.923, 10.091, 23.51], [1.828, 1.465, 19.416], [5.388, 4.622, 17.634], [1.439, 4.981, 19.363], [5.785, 10.064, 19.261], [3.423, 8.304, 17.954], [6.714, 3.51, 16.234], [9.057, 7.34, 15.816], [8.139, 9.374, 13.165], [5.86, 3.847, 14.617], [5.868, 2.013, 16.923], [8.168, 0.312, 14.179], [4.161, 3.37, 18.533], [2.498, 9.077, 11.978], [1.202, 7.28, 15.0], [9.906, 3.549, 14.592], [5.662, 6.477, 19.591], [5.334, 10.033, 16.242], [8.323, 10.125, 19.927], [9.338, 10.23, 18.42], [0.796, 2.978, 15.668], [3.694, 8.786, 13.697], [2.494, 4.38, 14.455], [4.121, 0.952, 16.458], [6.056, 2.766, 12.888], [1.643, 2.942, 11.183], [3.093, 4.907, 11.734], [1.709, 1.789, 13.556], [3.568, 2.206, 15.207]]}, "run_times": ["melt and quench of 2 cells with the learned potential PET-MAD, 64 runs (168 atoms): 2,241 to 5,120 s each on 4 vCPUs (AMD EPYC, Intel Xeon).", "r²SCAN relaxation, 128 runs (168 atoms): 85 to 1,260 s each on 16 vCPUs (AMD EPYC, Intel Xeon).", "HSE06 single point, 3 runs (168 atoms): 426 to 1,190 s each on 16 vCPUs (AMD EPYC, Intel Xeon)."]}